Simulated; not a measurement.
{"formula": "TiRhPt3", "space_group": "C2/m", "property": "optical response and colour of a metal", "method": {"name": "r²SCAN", "program": "dft", "known_error": "In our tests on 21 metals, its reflectance near 633 nm missed the measured one by 4 percentage points in the median, but by 19 to 28 in copper, TiN and AuAl₂, and in an earlier test by 38 in VN."}, "notes": ["The spectrum is that of independent particles, without local fields or spin–orbit coupling. The free electrons' damping isn't calculated, but taken as 0.1 eV. The transitions between bands are smeared by 0.1 eV, and their lifetimes, which would smooth peaks and dips, are left out.", "A reflectance is a flat surface's at normal incidence, and the colour is that of its mirror reflection in daylight. They and ε are means over polarisations. The film is free-standing and has that mean ε, and the sunlight is AM1.5G. The sphere is far smaller than the wavelength, and a value for a range is a mean over photon energy.", "The lowest plasmon is taken as the first energy at which ε₁ rises through zero with an ε₂ under 2, or under 5 if that zero is sharp."], "structure": {"cell": {"a": 14.25, "b": 3.849, "c": 5.545, "beta": 101.93}, "sites": [["Ti", "4i", 0.1074, 0, 0.0607], ["Rh", "4i", 0.3058, 0, 0.6603], ["Pt", "4i", 0.1049, 0, 0.5528], ["Pt", "4i", 0.2993, 0, 0.1513], ["Pt", "4i", 0.4991, 0, 0.755]], "relaxed_in": "r²SCAN", "starting_structure": "a calculated one from the Alexandria database"}, "values": {"unscreened_plasma_energy_of_free_electrons_eV": 3.22, "least_unscreened_plasma_energy_over_polarisations_eV": 2.96, "polarisation_of_plasmon_and_onset": "in the direction in which the crystal conducts best", "lowest_plasmon_eV": null, "interband_onset_eV": null, "reflectance_percent": {"450 nm": 67, "550 nm": 65, "633 nm": 63, "650 nm": 63}, "permittivity_at_633_nm": {"ε1": 2.0, "ε2": 37}, "interband_ε2": {"0.5 eV": 116, "0.75 eV": 78, "1 eV": 53, "1.25 eV": 40, "1.5 eV": 42, "2 eV": 37, "3 eV": 24, "5 eV": 7.1}, "colour_CIELAB": {"L*": 84, "a*": -1, "b*": -2, "C*": 2}, "sunlight_absorbed_by_an_opaque_piece_percent": 34, "daylight_through_a_10_nm_film_percent": 10, "width_of_hyperbolic_range_eV": 0.0, "absorption_of_a_small_sphere_in_water_um2_per_um3": {"400 to 700 nm": 8.0, "700 to 1350 nm": 3.1}, "mean_interband_ε2_from_800_to_2500_nm": 61}, "ground_state": {"method": "r²SCAN", "program": "dft", "energy_above_hull_meV_per_atom": 75, "magnetic_order": "none"}, "notes_on_the_results": {"notes": ["The free electrons' plasma energy is 3.22 eV (3.4 at 13° from a, 3.3 along b and 3.0 at 25° from c). The plasmon is given for light polarised in the direction in which the crystal conducts best. That polarisation's ε₁ first rises through zero at 8.97 eV, but with an ε₂ of 3.2 that is too damped to count as a plasmon. With such a loss a zero counts only if its width is under a fifth of its energy, and this one's width is 8.71 eV. That polarisation has no plasmon up to 24 eV.", "For light polarised in the direction in which the crystal conducts best, the ε₂ of the transitions between bands is already over 1 at 0.3 eV, the lowest energy that is looked at, so no onset is given.", "At 633 nm, by axis, ε is −5.6 + 32i at 12° from a, 0.14 + 38i along b and 11 + 41i at 24° from c. Depending on the polarisation, the reflectance runs from 62 to 64%, a contrast of 2 points.", "The absorption of a small sphere of it in water has no strong, clear peak between 0.5 and 5 eV, but rises to 69 μm² per μm³ by 5 eV. The sphere's plasmon needs ε₁ near −3.5 and a small ε₂.", "From 0.96 eV to 2.33 eV, ε₁ is negative for one polarisation and positive for another. But to count as hyperbolic it has to be larger in size than ε₂ in both, and no such range is 0.05 eV wide. Within that stretch it comes nearest at 1.20 eV, where ε is −16 + 50i along a and 12 + 36i perpendicular to the ab plane."]}, "run_times": {"this_property": ["r²SCAN single point with independent-particle optics (10 atoms, 392 k-points, 196-point k-mesh for the optics, 180 bands, k·p interpolation between the k-points): 2.4 min on 4 vCPUs (AMD EPYC)."]}}